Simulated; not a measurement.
{"material": "Pm-3m FeRh(110) on P-3m1 MgBe₂N₂(10-11)", "family": "metals on semiconductors and insulators", "design": {"substrate": "MgBe2N2", "film": "FeRh", "fit": 1}, "method": "One abrupt interface between two stoichiometric slabs in vacuum, at 0 K, with the film strained to the substrate. Indices are on the axes of each space group's standard setting. Each crystal was relaxed beforehand in r²SCAN+rVV10 in VASP. The learned potential PET-MAD ranked its faces and endings, and with D3 chose the arrangement, and but for magnetic metals and some other magnets set the film's thinning and inner displacements and each slab's far face, which DFT holds as they are. r²SCAN+rVV10 in our DFT code (PAW, 480 eV, dipole correction) relaxed up to 6 Å on each side of the interface, and the same atoms of each slab alone, for up to three pairs of endings. The values are those of the pair with the highest work of separation less the cost of its two cuts, which is the potential's less what the bare slabs gain in DFT. Band edges are those of the unstrained bulk crystals in HSE06, plus any spin–orbit shift from r²SCAN in VASP, lined up by the atoms' potentials in each slab's middle, and followed to the interface along any field there.", "check_against_measurements": {"summary": "The barriers were compared with published measurements on 249 pairs, whatever face was measured and with a pair's two barriers related by its measured gap, and were 0.45 eV off for electrons and 0.53 for holes (root mean square), with the largest misses on wide gaps. Their differences between two substrates under one metal beat predicting none, though for electrons only narrowly without the gaps of over 5 eV, but those between two metals on one substrate didn't: they were 0.44 eV off against 0.38, though 70% of those measured at 0.2 eV or more had the right sign. The works were compared with those of 62 pairs, mostly from liquid drops on ceramics or glass and then raised by 28% (the median by which the solid metals' calculated surface energies exceed their liquids' measured surface tensions), and were 0.76 J/m² too high on average, most of all on nitrides, SiC and diamond, and their differences were worse than predicting none (1.04 against 0.54 J/m²). The dipole is unchecked. Where two metals' barriers were calculated to differ by 0.65 eV or more, the measured difference was typically a third of that, so a ranking of metals is the calculation's, and may not hold in real contacts. The 25 electron barriers that were calculated at 0.6 eV or less, with 1.5 eV or more for holes, were 0.5 eV too low on average. About a fifth of the library was added after this comparison: most of its magnets, ordered alloys and semimetals, every crystal of over 24 atoms, and those with Pr, Nd or a noble gas. Eleven electron barriers with those metals, seven of them Cr's, were then 0.77 eV off, or 0.43 without Cr on BN, which was 2.2 eV too low. Three more were stopped unfinished.", "properties": {"electron barrier": {"bar": "missed, with an error in a change of substrate of 0.63 eV, against a bar of 0.40 and 1.31 for predicting no change", "least_change_taken_as_resolved": "0.65 eV"}, "hole barrier": {"bar": "missed, with an error in a change of substrate of 0.80 eV, against a bar of 0.40 and 1.71 for predicting no change", "least_change_taken_as_resolved": "0.8 eV"}}, "failed": {"a barrier's change between two metals on one substrate": "an error of 0.44 eV, against a bar of 0.40 and 0.38 for predicting no change", "work of separation": "an error in a change of 1.04 J/m², against a bar of 0.45 and 0.54 for predicting no change"}}, "known_limit": "Against measurements of liquid metals on crystals with a gap, this method's works of separation did worse than predicting no change. They are those of ideal, clean faces, and can be many times the measured ones, above all on diamond, SiC and nitrides.", "warnings": ["r²SCAN often makes a magnetic metal's moments too large, as it may FeRh's.", "Nothing tests how far the two crystals would react in time, or whether this interface could be grown. Other faces, endings or oxygen contents can give very different values."], "substrate": {"formula": "MgBe2N2", "space_group": "P-3m1", "lattice_lengths_A": [2.937, 2.937, 5.053], "face": "(10-11)", "cells_in_the_ending": 1, "outer_planes_before_relaxing": "Be, MgN₂ at 0.7 Å, Be at 1.3 Å, Be at 2.3 Å", "on_the_relaxed_bare_face": "each element's outermost atom lies at a depth of 0.0 Å for Be, 0.3 Å for N and 0.4 Å for Mg", "hse06_gap_eV": 5.43, "r2scan_rvv10_gap_without_spin_orbit_coupling_eV": 4.77, "spin_orbit_coupling_included": false, "bare_ionisation_energy_eV": 4.78, "bare_electron_affinity_eV": -0.65}, "film": {"formula": "FeRh", "space_group": "Pm-3m", "lattice_lengths_A": [2.984, 2.984, 2.984], "face": "(110)", "cells_in_the_ending": 1, "outer_planes_before_relaxing": "FeRh, FeRh at 2.1 Å", "on_the_relaxed_bare_face": "each element's outermost atom lies at a depth of 0.0 Å for Fe and 0.2 Å for Rh", "note": "The lattice lengths are the unstrained crystal's, and the bare levels the strained film's.", "bare_work_function_eV": 4.9}, "fit": "4 cells of FeRh(110) on 3 of MgBe₂N₂(10-11), with [001] along [2-1-1-3], in 49.9 Å² and 153 atoms; the film is strained by +4.0% and −4.9% in the plane and +0.5% along its normal", "values": {"electron_barrier_eV": 3.6, "hole_barrier_eV": 1.83, "work_of_separation_J_per_m2": 1.39, "shortest_distance_across_A": 2.16, "interface_dipole_eV": 1.95}, "standard_errors": {}, "definitions": {"electron_barrier_eV": "The substrate's conduction edge less the Fermi level.", "hole_barrier_eV": "The Fermi level less the substrate's valence edge.", "work_of_separation_J_per_m2": "The energy to part the interface into two relaxed slabs, with the film still strained.", "shortest_distance_across_A": "The shortest distance between an atom of the substrate and one of the film.", "interface_dipole_eV": "How far joining raises the film's levels against the substrate's, from where a common vacuum level puts them."}, "search": ["the learned potential PET-MAD, with D3's dispersion, relaxed 32 placings, and has a work of separation of 1.26 J/m² for this one", "MgBe₂N₂ ends, before relaxing and in one cell of its face, in Be, MgN₂ at 0.7 Å, Be at 1.3 Å, Be at 2.3 Å", "FeRh ends, before relaxing and in one cell of its face, in FeRh, FeRh at 2.1 Å", "the potential has no spin, and was given V in place of Fe", "in the search, magnetic FeRh kept its bulk's structure throughout"], "other_endings": [], "bonding": "shortest distance across 2.16 Å (Fe–N, the film's atom first); contacts within 1.17 times their covalent radii and 0.7 Å of both atoms' shortest: Fe–N 2.0 per nm² at 2.16 Å, Fe–Be 6.0 per nm² at 2.40–2.49 Å, Rh–Be 6.0 per nm² at 2.42–2.47 Å, Rh–Mg 6.0 per nm² at 2.69–3.12 Å, Fe–Mg 6.0 per nm² at 2.72–3.09 Å", "magnetism": ["bulk FeRh is ferromagnetic, with 3.4 µB on Fe and 1.1 µB on Rh and 4.4 µB for each formula unit, which came lowest from 4 collinear starts in VASP's r²SCAN before it was relaxed, by 55 meV for each magnetic atom; longer and non-collinear orders weren't tried, and the real crystal's may differ", "in our DFT code's spheres, which differ from VASP's, its magnetic atoms nearest the interface have 3.3 to 3.4 µB on Fe, against 3.4 µB on Fe at the bare face; inside the slab they have 3.4 µB on Fe", "with spins started as in the bulk, the joined cell has 104.1 µB, and its parts 104.7"], "moments_of_the_structures_atoms_bohr_magnetons": [0.0, -0.0, -0.0, -0.0, -0.0, 0.0, 0.0, 0.0, -0.0, 0.0, -0.0, 0.0, 0.0, 0.0, 0.0, -0.0, 0.0, 0.0, 0.0, 0.0, 0.0, 0.0, 0.0, 0.0, 0.0, 0.0, 0.0, 0.0, 0.0, 0.0, -0.0, 0.02, -0.0, 0.02, -0.01, 0.0, -0.0, 0.0, 0.0, -0.0, -0.0, 0.0, 0.0, -0.0, -0.0, 0.0, 0.0, -0.0, 0.0, 0.0, 0.0, 0.0, -0.0, 0.0, 0.0, 0.0, 0.0, 0.0, 0.0, 0.0, 0.0, 0.0, 0.0, 0.0, 0.0, 0.0, 0.01, -0.01, 0.04, -0.01, 0.0, -0.0, 0.0, 0.0, 0.0, 0.0, 0.0, -0.0, -0.0, -0.0, 0.0, 0.0, 0.0, 0.0, 0.0, 0.0, 0.0, -0.0, 0.0, -0.0, 0.0, 0.0, 0.0, 0.0, 0.0, 0.0, 0.0, 0.0, 0.0, -0.0, 0.0, 0.03, -0.01, 0.0, -0.02, 3.43, 1.0, 3.42, 1.07, 3.41, 1.08, 3.4, 1.07, 3.41, 1.07, 3.29, 0.93, 3.43, 1.0, 3.43, 1.07, 3.41, 1.08, 3.41, 1.08, 3.4, 1.03, 3.28, 0.91, 3.43, 1.0, 3.42, 1.07, 3.41, 1.09, 3.4, 1.08, 3.38, 1.03, 3.27, 0.89, 3.43, 1.0, 3.43, 1.07, 3.41, 1.08, 3.42, 1.09, 3.39, 1.05, 3.39, 0.96], "structure": {"cell_A": [[1.469, 5.657, 0.0], [-8.812, 0.0, 0.0], [0.0, 0.0, 40.96]], "symbols": "Be N Mg N Be Be N Mg N Be Be N Mg N Be Be N Mg N Be Be N Mg N Be Be N Mg N Be Be N Mg N Be Be N Mg N Be Be N Mg N Be Be N Mg N Be Be N Mg N Be Be N Mg N Be Be N Mg N Be Be N Mg N Be Be N Mg N Be Be N Mg N Be Be N Mg N Be Be N Mg N Be Be N Mg N Be Be N Mg N Be Be N Mg N Be Fe Rh Fe Rh Fe Rh Fe Rh Fe Rh Fe Rh Fe Rh Fe Rh Fe Rh Fe Rh Fe Rh Fe Rh Fe Rh Fe Rh Fe Rh Fe Rh Fe Rh Fe Rh Fe Rh Fe Rh Fe Rh Fe Rh Fe Rh Fe Rh", "substrate_atoms": 105, "positions_from_the_learned_potential_A": [[-5.88, 2.04, 6.77], [-4.41, 2.82, 7.06], [-5.87, 4.51, 7.14], [-5.88, 0.46, 7.37], [-4.41, 1.2, 7.92], [-4.41, 3.16, 8.81], [-5.87, 3.96, 9.35], [-4.41, 5.59, 9.49], [-4.41, 1.58, 9.63], [-5.87, 2.38, 10.16], [-5.87, 4.3, 11.08], [-4.41, 5.11, 11.62], [-4.41, 1.08, 11.75], [-5.87, 2.71, 11.88], [-4.41, 3.52, 12.42], [-4.41, 5.45, 13.35], [-4.41, 0.6, 13.89], [-5.87, 2.23, 14.02], [-4.41, 3.86, 14.15], [-5.87, 4.66, 14.69], [-4.41, 0.93, 15.62], [-5.87, 1.74, 16.16], [-4.41, 3.37, 16.29], [-5.87, 5.0, 16.42], [-5.87, 0.15, 16.96], [-5.87, 2.07, 17.88], [-4.4, 2.86, 18.4], [-5.88, 4.51, 18.54], [-5.87, 0.48, 18.67], [-4.4, 1.27, 19.22], [-4.41, 3.21, 20.12], [-5.87, 3.98, 20.6], [-4.46, 5.56, 20.81], [-4.43, 1.63, 20.96], [-5.95, 2.4, 21.32], [-2.94, 2.04, 6.77], [-1.47, 2.82, 7.06], [-2.94, 4.51, 7.14], [-2.94, 0.46, 7.37], [-1.47, 1.2, 7.92], [-1.47, 3.16, 8.81], [-2.94, 3.96, 9.35], [-1.47, 5.59, 9.49], [-1.47, 1.58, 9.63], [-2.94, 2.38, 10.16], [-2.94, 4.3, 11.08], [-1.47, 5.11, 11.62], [-1.47, 1.08, 11.75], [-2.94, 2.71, 11.88], [-1.47, 3.52, 12.42], [-1.47, 5.45, 13.35], [-1.47, 0.6, 13.89], [-2.94, 2.23, 14.02], [-1.47, 3.86, 14.15], [-2.94, 4.66, 14.69], [-1.47, 0.93, 15.62], [-2.94, 1.74, 16.16], [-1.47, 3.37, 16.29], [-2.94, 5.0, 16.42], [-2.94, 0.15, 16.96], [-2.93, 2.06, 17.9], [-1.46, 2.87, 18.43], [-2.92, 4.5, 18.56], [-2.93, 0.5, 18.7], [-1.45, 1.29, 19.26], [-1.46, 3.25, 20.18], [-2.95, 3.99, 20.63], [-1.51, 5.59, 21.01], [-1.42, 1.68, 21.03], [-2.92, 2.46, 21.46], [-0.0, 2.04, 6.77], [-7.34, 2.82, 7.06], [-0.0, 4.51, 7.14], [-0.0, 0.46, 7.37], [-7.34, 1.2, 7.92], [-7.34, 3.16, 8.81], [-0.0, 3.96, 9.35], [-7.34, 5.59, 9.49], [-7.34, 1.58, 9.63], [-0.0, 2.38, 10.16], [-0.0, 4.3, 11.08], [-7.34, 5.11, 11.62], [-7.34, 1.08, 11.75], [-0.0, 2.71, 11.88], [-7.34, 3.52, 12.42], [-7.34, 5.45, 13.35], [-7.34, 0.6, 13.89], [0.0, 2.23, 14.02], [-7.34, 3.86, 14.15], [0.0, 4.66, 14.69], [-7.34, 0.93, 15.62], [0.0, 1.74, 16.16], [-7.34, 3.37, 16.29], [-0.0, 5.0, 16.42], [0.0, 0.15, 16.96], [-0.01, 2.08, 17.88], [-7.35, 2.89, 18.38], [-0.01, 4.54, 18.58], [-0.01, 0.49, 18.67], [-7.36, 1.29, 19.18], [-7.34, 3.25, 20.09], [0.01, 4.05, 20.7], [-7.34, 5.63, 20.97], [-7.35, 1.65, 20.83], [0.09, 2.49, 21.41], [-2.92, 2.36, 34.19], [-5.3, 1.65, 34.19], [-4.94, 3.07, 32.07], [-3.28, 0.95, 32.07], [-2.92, 2.36, 29.95], [-5.3, 1.65, 29.95], [-4.94, 3.07, 27.83], [-3.28, 0.95, 27.83], [-2.92, 2.36, 25.71], [-5.3, 1.65, 25.71], [-4.94, 3.07, 23.59], [-3.28, 0.95, 23.59], [-7.69, 0.95, 34.19], [-1.27, 0.24, 34.19], [-0.9, 1.65, 32.07], [-6.59, 5.19, 32.07], [-7.69, 0.95, 29.95], [-1.27, 0.24, 29.95], [-0.9, 1.65, 27.83], [-6.59, 5.19, 27.83], [-7.69, 0.95, 25.71], [-1.27, 0.24, 25.71], [-0.9, 1.65, 23.59], [-6.59, 5.19, 23.59], [-2.18, 5.19, 34.19], [-4.57, 4.48, 34.19], [-5.67, 0.24, 32.07], [-2.55, 3.78, 32.07], [-2.18, 5.19, 29.95], [-4.57, 4.48, 29.95], [-5.67, 0.24, 27.83], [-2.55, 3.78, 27.83], [-2.18, 5.19, 25.71], [-4.57, 4.48, 25.71], [-5.67, 0.24, 23.59], [-2.55, 3.78, 23.59], [-6.96, 3.78, 34.19], [-0.53, 3.07, 34.19], [-0.16, 4.48, 32.07], [-7.32, 2.36, 32.07], [-6.96, 3.78, 29.95], [-0.53, 3.07, 29.95], [-0.16, 4.48, 27.83], [-7.32, 2.36, 27.83], [-6.96, 3.78, 25.71], [-0.53, 3.07, 25.71], [-0.16, 4.48, 23.59], [-7.32, 2.36, 23.59]], "relaxed_positions_A": [[-5.88, 2.04, 6.77], [-4.41, 2.82, 7.06], [-5.87, 4.51, 7.14], [-5.88, 0.46, 7.37], [-4.41, 1.2, 7.92], [-4.41, 3.16, 8.81], [-5.87, 3.96, 9.35], [-4.41, 5.59, 9.49], [-4.41, 1.58, 9.63], [-5.87, 2.38, 10.16], [-5.87, 4.3, 11.08], [-4.41, 5.11, 11.62], [-4.41, 1.08, 11.75], [-5.87, 2.71, 11.88], [-4.41, 3.52, 12.42], [-4.41, 5.45, 13.35], [-4.41, 0.6, 13.89], [-5.87, 2.23, 14.02], [-4.41, 3.86, 14.15], [-5.87, 4.66, 14.69], [-4.41, 0.93, 15.62], [-5.87, 1.74, 16.16], [-4.41, 3.37, 16.29], [-5.87, 5.0, 16.42], [-5.87, 0.15, 16.96], [-5.88, 2.07, 17.89], [-4.4, 2.86, 18.43], [-5.88, 4.52, 18.56], [-5.88, 0.48, 18.69], [-4.41, 1.26, 19.21], [-4.42, 3.22, 20.15], [-5.86, 3.96, 20.67], [-4.41, 5.54, 20.95], [-4.42, 1.61, 20.95], [-5.9, 2.37, 21.36], [-2.94, 2.04, 6.77], [-1.47, 2.82, 7.06], [-2.94, 4.51, 7.14], [-2.94, 0.46, 7.37], [-1.47, 1.2, 7.92], [-1.47, 3.16, 8.81], [-2.94, 3.96, 9.35], [-1.47, 5.59, 9.49], [-1.47, 1.58, 9.63], [-2.94, 2.38, 10.16], [-2.94, 4.3, 11.08], [-1.47, 5.11, 11.62], [-1.47, 1.08, 11.75], [-2.94, 2.71, 11.88], [-1.47, 3.52, 12.42], [-1.47, 5.45, 13.35], [-1.47, 0.6, 13.89], [-2.94, 2.23, 14.02], [-1.47, 3.86, 14.15], [-2.94, 4.66, 14.69], [-1.47, 0.93, 15.62], [-2.94, 1.74, 16.16], [-1.47, 3.37, 16.29], [-2.94, 5.0, 16.42], [-2.94, 0.15, 16.96], [-2.93, 2.07, 17.9], [-1.47, 2.88, 18.45], [-2.94, 4.51, 18.56], [-2.93, 0.48, 18.7], [-1.45, 1.28, 19.24], [-1.47, 3.25, 20.17], [-2.95, 3.99, 20.7], [-1.5, 5.64, 20.91], [-1.45, 1.68, 20.99], [-2.96, 2.43, 21.39], [-0.0, 2.04, 6.77], [-7.34, 2.82, 7.06], [-0.0, 4.51, 7.14], [-0.0, 0.46, 7.37], [-7.34, 1.2, 7.92], [-7.34, 3.16, 8.81], [-0.0, 3.96, 9.35], [-7.34, 5.59, 9.49], [-7.34, 1.58, 9.63], [-0.0, 2.38, 10.16], [0.0, 4.3, 11.08], [-7.34, 5.11, 11.62], [-7.34, 1.08, 11.75], [0.0, 2.71, 11.88], [-7.34, 3.52, 12.42], [-7.34, 5.45, 13.35], [-7.34, 0.6, 13.89], [0.0, 2.23, 14.02], [-7.34, 3.86, 14.15], [0.0, 4.66, 14.69], [-7.34, 0.93, 15.62], [0.0, 1.74, 16.16], [-7.34, 3.37, 16.29], [0.0, 5.0, 16.42], [0.0, 0.15, 16.96], [-0.0, 2.07, 17.89], [-7.35, 2.88, 18.42], [0.0, 4.53, 18.57], [-0.0, 0.49, 18.69], [-7.35, 1.27, 19.22], [-7.32, 3.24, 20.14], [-0.02, 4.05, 20.72], [-7.31, 5.6, 21.0], [-7.34, 1.65, 20.92], [0.05, 2.46, 21.36], [-3.45, 2.57, 34.0], [-5.84, 1.86, 34.0], [-5.47, 3.27, 31.88], [-3.82, 1.15, 31.88], [-3.45, 2.57, 29.76], [-5.84, 1.86, 29.76], [-5.46, 3.27, 27.7], [-3.81, 1.15, 27.61], [-3.45, 2.61, 25.4], [-5.82, 1.9, 25.61], [-5.36, 3.47, 23.45], [-3.82, 1.2, 23.36], [-8.22, 1.15, 34.0], [-1.8, 0.45, 34.0], [-1.43, 1.86, 31.88], [-7.12, 5.4, 31.88], [-8.22, 1.15, 29.76], [-1.8, 0.45, 29.76], [-1.45, 1.87, 27.57], [-7.14, 5.4, 27.67], [-8.25, 1.2, 25.59], [-1.85, 0.46, 25.41], [-1.36, 1.68, 23.15], [-7.04, 5.39, 23.67], [-2.72, 5.4, 34.0], [-5.1, 4.69, 34.0], [-6.21, 0.45, 31.88], [-3.08, 3.98, 31.88], [-2.72, 5.4, 29.76], [-5.1, 4.69, 29.76], [-6.19, 0.46, 27.69], [-3.07, 3.97, 27.62], [-2.74, 5.36, 25.41], [-5.13, 4.71, 25.66], [-6.15, 0.46, 23.61], [-2.9, 4.03, 23.22], [-7.49, 3.98, 34.0], [-1.07, 3.27, 34.0], [-0.7, 4.69, 31.88], [-7.86, 2.57, 31.88], [-7.49, 3.98, 29.76], [-1.07, 3.27, 29.76], [-0.71, 4.7, 27.57], [-7.87, 2.58, 27.68], [-7.52, 3.95, 25.56], [-1.08, 3.28, 25.37], [-0.44, 4.46, 23.12], [-7.7, 2.48, 23.54]], "largest_force_eV_per_A": 0.077}, "notes_on_the_results": {"warnings": ["Real FeRh is ferromagnetic only above about 370 K, and an antiferromagnet below that (Barton et al., Sci. Rep. 7, 44397)."]}, "run_times": ["structure search with the learned potential PET-MAD and D3 (153 atoms): 316 s on 16 vCPUs (AMD EPYC).", "r²SCAN+rVV10 potentials and edges of a bulk crystal in our DFT code (5 atoms): 4 s on 16 vCPUs (AMD EPYC).", "HSE06 band edges of a bulk crystal in our DFT code (5 atoms): 5 s on 16 vCPUs (AMD EPYC).", "r²SCAN+rVV10 relaxation of a slab in our DFT code, 3 runs (48 to 153 atoms): 57 to 2,216 s each on 16 vCPUs (AMD EPYC, Intel Xeon).", "r²SCAN+rVV10 single point of a slab in our DFT code (153 atoms): 632 s on 60 vCPUs (Intel Xeon).", "r²SCAN+rVV10 single point of a slab in our DFT code, 2 runs (48 to 105 atoms): 70 to 92 s each on 16 vCPUs (Intel Xeon)."]}